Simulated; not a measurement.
{"step": "Si–H + HCl → Si–Cl + H₂", "site": "a dangling bond on Si, backed by two O and one Si", "place": "0.9 Å into the amorphous SiO₂ from interface 1, Si(001) under SiO₂", "stack": "SiO₂ on Si(001) (model 2)", "series": ["a molecule that takes the H off one passivated site (at H134, a dangling bond on Si, backed by two O and one Si) in a stack of SiO₂ on Si(001) (model 2), by the molecule", "the step X–H + HCl → X–Cl + H₂ (X is the site's own atom), at the dangling bonds in a stack of SiO₂ on Si(001) (model 2)"], "model": "The clean cell has 257 atoms and is 12.2 × 12.2 Å in the plane. It repeats 18 Å of Si and 12 Å of amorphous SiO₂, with no vacuum. In the plane the Si has r²SCAN's lattice constant (a = 5.444 Å). The film is one small, fully bonded network of about 2.2 g/cm³, which stands in for the glass. The channel's atoms with one, two and three bonds to O number 5, 4 and 3 at interface 1, and 3, 4 and 5 at interface 2. The cell is one of 48 networks that were annealed by switching bonds under a model of springs, with six H atoms on chosen sorts of site. The learned potential PET-MAD relaxed the lowest, and r²SCAN chose among eight for a low energy, a clean gap, a small field in the channel and a usual density. The cell was aged until 47 anneals and pushes with PET-MAD proposed nothing that r²SCAN put 0.01 eV lower. r²SCAN then relaxed its atoms and its period. A real interface has many local structures, and this is only one.", "method": "Plane-wave PAW DFT in our DFT code, with waves that fade out about a cutoff of 510 eV and end at 561, the one k-point (¼, ¼, ¼) and 0.01 eV of Gaussian smearing. A model of springs sketched routes for this step, with its possible partners and the sides from which they meet. A learned potential followed those, and proposed 2 routes. The meta-GGA r²SCAN took a single point at each one's top, and relaxed the ends of each, with all atoms free in a fixed lattice. It ran a climbing-image nudged elastic band of five inner images on 1 of them. The screened hybrid HSE06 then relaxed that route's ends and band again. The values in the double range-separated hybrid HISS are single points on HSE06's structures. The values in r²SCAN+rVV10 and the GGA RPBE are single points on r²SCAN's structures. The periodic images of each stage's fitted dipole are removed by this study's own model of layered dielectrics. Every functional's start, top and end were solved with a search for lower electronic states. This is one step at one site of one model, and another mechanism can be lower. The energies have no vibrations, tunnelling or temperature.", "known_errors": "Against 10 measured activation energies of H₂'s reaction with dangling bonds and of the H's loss, with zero-point terms, HSE06 was 0.35 eV off on average (16% of their size). That missed our marks, but beat predicting no change between like cases. The others' mean misses were: HISS 0.36 eV (17%), r²SCAN 0.39 eV (18%). At the Si and Ge of a channel, its barriers counted from H₂ in the gas were on average 0.33 eV too low (21%), and its energies to free an H atom 0.48 eV too high (18%). Some of the measured barriers count from H₂ dissolved in the oxide, which could move that first error by 0.1 eV (6%) either way. Those are all in Si, SiGe, SiC or SiO₂, and no other material's, passivant's or step's energy was checked. In 162 cases drawn at random, a wider search from another seed found a top over 0.1 eV lower in r²SCAN for 11, by up to 1.05 eV (65% of its barrier). In 124 cases, VASP's r²SCAN barrier on the same structures differed by 0.01 eV on average (0.9%). A site alone was relaxed once from the clean stack's structure, with no search for lower forms. ", "conventions": "The reaction energy is the end's less the start's. Each is this route's own local minimum, with the reactants or the products side by side, and their lowest form can lie well under it. Atoms keep their numbers in the clean stack, but for added ones and the site's own H, which follow those, and z runs across the layers. Each near atom is given in one periodic image, so a bond may cross the cell's edge. An IAO charge is an atom's charge in our DFT code's intrinsic atomic orbitals.", "bonds_in_HSE06": {"broken": ["Si133–H258", "Cl259–H260"], "formed": ["Si133–Cl259", "H258–H260"]}, "barrier_eV": {"HSE06": 1.54, "HISS": 1.7, "r²SCAN": 1.44, "r²SCAN+rVV10": 1.43, "RPBE": 1.44}, "reverse_barrier_eV": {"HSE06": 1.43, "HISS": 1.58, "r²SCAN": 1.39, "r²SCAN+rVV10": 1.4, "RPBE": 1.26}, "reaction_energy_eV": {"HSE06": 0.11, "HISS": 0.11, "r²SCAN": 0.05, "r²SCAN+rVV10": 0.04, "RPBE": 0.19}, "eV over the neutral passivated site alone and HCl in the gas": {"start": {"HSE06": 0.11, "HISS": 0.05, "r²SCAN": -0.11, "r²SCAN+rVV10": -0.38, "RPBE": 0.49}, "top": {"HSE06": 1.65, "HISS": 1.75, "r²SCAN": 1.33, "r²SCAN+rVV10": 1.06, "RPBE": 1.93}, "end": {"HSE06": 0.22, "HISS": 0.16, "r²SCAN": -0.06, "r²SCAN+rVV10": -0.34, "RPBE": 0.68}}, "eV over the neutral passivated site alone and H₂ in the gas": {"start": {"HSE06": 0.65, "HISS": 0.61, "r²SCAN": 0.65, "r²SCAN+rVV10": 0.56, "RPBE": 0.85}, "top": {"HSE06": 2.19, "HISS": 2.3, "r²SCAN": 2.09, "r²SCAN+rVV10": 2.0, "RPBE": 2.29}, "end": {"HSE06": 0.75, "HISS": 0.72, "r²SCAN": 0.7, "r²SCAN+rVV10": 0.6, "RPBE": 1.04}}, "reaction_energy_between_the_separated_parts_eV": {"HSE06": -0.54, "HISS": -0.56, "r²SCAN": -0.76, "r²SCAN+rVV10": -0.94, "RPBE": -0.36}, "agreement_of_the_functionals": {"spread_of_the_barrier": "0.27 eV, or 18% of HSE06's barrier", "all_give_the_reaction_energy_one_sign": true}, "paths": {"HSE06": {"distance_along_it_angstrom": [0.0, 0.68, 1.27, 2.83, 4.65, 6.04, 7.5], "uncorrected_energy_eV": [0.0, 0.09, 0.07, 0.28, 1.54, 0.18, 0.11], "lengths_angstrom": {"Si133–H258": [1.47, 1.48, 1.48, 1.49, 1.72, 2.5, 2.58], "Si133–Cl259": [3.73, 3.76, 3.75, 3.57, 2.65, 2.1, 2.08], "H258–H260": [3.18, 2.9, 2.63, 1.58, 0.93, 0.74, 0.74], "Cl259–H260": [1.29, 1.28, 1.28, 1.29, 1.62, 2.28, 2.54]}}, "r²SCAN": {"distance_along_it_angstrom": [0.0, 1.4, 2.8, 4.2, 5.11, 6.1, 7.01], "uncorrected_energy_eV": [0.0, 0.19, 0.39, 1.44, 0.39, 0.07, 0.05], "lengths_angstrom": {"Si133–H258": [1.48, 1.49, 1.5, 1.73, 2.21, 2.54, 2.59], "Si133–Cl259": [3.77, 3.72, 3.48, 2.68, 2.15, 2.1, 2.09], "H258–H260": [3.17, 1.9, 1.42, 0.92, 0.75, 0.74, 0.74], "Cl259–H260": [1.29, 1.28, 1.3, 1.64, 2.12, 2.4, 2.54]}}}, "hydrogen's_vibrations_in_r²SCAN": {"moving_atoms_with_all_others_held": ["H258", "H260"], "harmonic_modes_per_cm": {"start": [340, 422, 807, 848, 2207, 2772], "top": ["621i", 686, 940, 1028, 1401, 2152], "end": [350, 432, 578, 683, 745, 4398]}, "zero_point_energy_to_add_eV": {"barrier": {"H": -0.074, "D": -0.052}, "reverse_barrier": {"H": -0.061, "D": -0.043}, "reaction_energy": {"H": -0.013, "D": -0.009}}}, "rates": {"about": "Estimates as (kT/h) exp(−barrier/kT), with any zero-point term above, and with no entropy or tunnelling. They are for atoms that already lie as at that end, so the supply of a reactant isn't in them. A barrier under 0.15 eV has none, nor has a path with no top between its ends, or an end that is held or that lies over a dip. The isotope ratio is from the harmonic partition functions of the modes above. An error of 0.1 eV is a factor of 18 at 125 °C, and of 6 at 400 °C.", "forward at 125 °C": {"log10_per_second": {"HSE06": -5.6, "HISS": -7.7, "r²SCAN": -4.4, "r²SCAN+rVV10": -4.2, "RPBE": -4.4}, "spread_in_decades": 3.5, "rate_over_that_with_D_for_every_moving_H": 2.5}, "forward at 400 °C": {"log10_per_second": {"HSE06": 2.2, "HISS": 1.0, "r²SCAN": 2.9, "r²SCAN+rVV10": 3.0, "RPBE": 2.9}, "spread_in_decades": 2.0, "rate_over_that_with_D_for_every_moving_H": 1.9}, "reverse at 125 °C": {"log10_per_second": {"HSE06": -4.4, "HISS": -6.3, "r²SCAN": -3.9, "r²SCAN+rVV10": -4.0, "RPBE": -2.3}, "spread_in_decades": 4.0, "rate_over_that_with_D_for_every_moving_H": 2.6}, "reverse at 400 °C": {"log10_per_second": {"HSE06": 2.9, "HISS": 1.8, "r²SCAN": 3.2, "r²SCAN+rVV10": 3.1, "RPBE": 4.2}, "spread_in_decades": 2.4, "rate_over_that_with_D_for_every_moving_H": 2.2}}, "electrons_in_HSE06": {"gap of Si, eV": 1.13, "start": {"iao_charges": {"H258": -0.15, "Cl259": -0.23, "H260": 0.23, "Si133": 1.17}}, "top": {"iao_charges": {"H258": -0.12, "Cl259": -0.42, "H260": 0.17, "Si133": 1.3}, "localised orbitals over the valence edge of Si": [{"eV": -2.92, "spin": "both", "filling": 1.0, "largest_shares": {"Cl259": 0.37}}]}, "end": {"iao_charges": {"H258": 0.0, "Cl259": -0.3, "H260": 0.02, "Si133": 1.27}}}, "ends_in_HSE06": {"start": [{"atom": "H258", "bonds_angstrom": {"Si133": 1.475}}, {"atom": "Cl259", "bonds_angstrom": {"H260": 1.287}}, {"atom": "H260", "bonds_angstrom": {"Cl259": 1.287}}, {"atom": "Si133", "bonds_angstrom": {"H258": 1.475, "O234": 1.638, "O215": 1.645, "Si126": 2.449}, "bond_angles_degrees": [100.9, 105.2, 108.1, 109.1, 116.2, 116.2]}], "end": [{"atom": "H258", "bonds_angstrom": {"H260": 0.742}}, {"atom": "Cl259", "bonds_angstrom": {"Si133": 2.081}}, {"atom": "H260", "bonds_angstrom": {"H258": 0.742}}, {"atom": "Si133", "bonds_angstrom": {"O234": 1.633, "O215": 1.638, "Cl259": 2.081, "Si126": 2.494}, "bond_angles_degrees": [101.5, 101.6, 111.5, 111.5, 114.2, 115.1]}]}, "near_atoms_in_HSE06_angstrom": {"start": {"H260": [1.04, -0.98, 2.66], "H258": [0.49, -0.07, -0.34], "Cl259": [2.11, -1.07, 1.94], "Si133": [0.74, -0.91, -1.52], "O244": [0.53, 2.39, -0.62], "O234": [-0.26, -2.2, -1.35], "Si146": [-0.52, 2.3, -1.84], "O215": [2.3, -1.43, -1.46], "O243": [-2.45, -2.04, 0.13], "O220": [-2.0, 2.07, -1.21], "Si9": [-1.15, -2.96, -0.21], "O233": [-3.29, 0.42, 0.34], "Si126": [0.19, 0.65, -3.33], "O197": [-2.0, 2.39, 1.4], "Si162": [-2.89, 1.96, 0.13], "O246": [-0.25, -3.36, 1.08], "Si1": [-3.59, -0.99, -0.36], "O211": [3.4, 0.87, -1.71], "Si153": [3.72, -0.66, -1.34], "O254": [-3.54, -0.81, -1.97], "O203": [-0.19, -0.44, 4.15], "O225": [4.48, -0.65, 0.08], "O250": [1.64, 1.37, 4.0], "Si158": [0.17, 1.09, 4.56], "Si127": [-3.33, -1.1, -3.58], "Si116": [-1.69, 0.26, -4.75], "O231": [-0.97, -2.93, 4.13], "O216": [1.66, -4.17, 2.76], "O240": [4.16, 1.45, 2.98], "O256": [1.32, -2.66, -4.45], "Si144": [-0.52, -1.71, 5.09]}, "top, those over 0.1 Å from the start": {"H260": [0.0, 0.0, 0.0], "H258": [-0.51, 0.04, -0.77], "Cl259": [1.21, -0.37, 1.01]}, "end, those over 0.1 Å from the start": {"H260": [-1.32, -0.09, -0.93], "H258": [-1.55, -0.15, -1.64], "Cl259": [0.82, -0.23, 0.41], "Si133": [0.87, -1.03, -1.51], "O244": [0.43, 2.52, -0.56], "O234": [-0.16, -2.29, -1.36], "O215": [2.42, -1.54, -1.61], "O220": [-2.07, 2.27, -1.24], "O233": [-3.36, 0.46, 0.21], "Si126": [0.23, 0.66, -3.22], "O254": [-3.71, -0.91, -2.01]}}, "run_times": ["r²SCAN relaxation in our DFT code (257 atoms): 65 s on 16 vCPUs (AMD EPYC).", "r²SCAN single point with a search for lower states in our DFT code, 5 runs (257 to 259 atoms): 113 to 885 s each on 16 vCPUs (AMD EPYC, Intel Xeon).", "sketches of the reaction's routes from a model of springs: 5 s on 2 vCPUs (AMD EPYC).", "searches for saddles and their ends with a learned potential, and not DFT (259 atoms): 78 s on one shared H100.", "r²SCAN single point in our DFT code, 2 runs (259 atoms): 36 to 59 s each on 16 vCPUs (AMD EPYC 9R45, Intel Xeon 6975P-C).", "r²SCAN relaxation of a reaction's end in our DFT code, 5 runs (257 to 259 atoms): 94 to 235 s each on 16 vCPUs (AMD EPYC 9755, Intel Xeon).", "r²SCAN elastic band in our DFT code (259 atoms): 1,959 s on 16 vCPUs (AMD EPYC 9755).", "HSE06 relaxation in our DFT code (257 atoms): 22 s on one H200.", "HSE06 single point with a search for lower states in our DFT code (257 atoms): 37 s on one H200.", "HSE06 relaxation of a reaction's end in our DFT code, 2 runs (259 atoms): 373 to 399 s each on 16 vCPUs (Intel Xeon).", "HSE06 elastic band in our DFT code (259 atoms): 2,656 s on 32 vCPUs (AMD EPYC).", "HSE06 single point with a search for lower states in our DFT code, 3 runs (259 atoms): 35 to 37 s each on one H100.", "HSE06 relaxation of a reaction's end in our DFT code (257 atoms): 14 s on one H200.", "HSE06 single point with a search for lower states in our DFT code (257 atoms): 1,160 s on 32 vCPUs (Intel Xeon).", "HISS single point with a search for lower states in our DFT code, 3 runs (259 atoms): 50 to 51 s each on one H100.", "HISS single point with a search for lower states in our DFT code (257 atoms): 46 s on one H200.", "HISS single point with a search for lower states in our DFT code (257 atoms): 672 s on 32 vCPUs (AMD EPYC).", "RPBE single point with a search for lower states in our DFT code, 5 runs (257 to 259 atoms): 91 to 253 s each on 16 vCPUs (AMD EPYC, Intel Xeon).", "r²SCAN+rVV10 single point with a search for lower states in our DFT code, 5 runs (257 to 259 atoms): 93 to 273 s each on 16 vCPUs (AMD EPYC, Intel Xeon).", "r²SCAN displacements of hydrogen in our DFT code, 3 runs (259 atoms): 472 to 1,359 s each on 16 vCPUs (Intel Xeon)."]}